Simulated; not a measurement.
{"formula": "CaLa2Ni2Pt7", "space_group": "R-3m", "property": "electric field gradients and quadrupole couplings", "method": {"name": "r²SCAN", "program": "our DFT code", "known_error": "These runs use our DFT code's usual PAW data, as the ground state did."}, "notes": ["The gradients are for atoms at rest. Vzz is the tensor's principal value of largest size. A coupling is the size of eQVzz/h, for the isotope's tabulated quadrupole moment Q (Stone, IAEA, INDC(NDS)-0833, 2021). A site's number counts its element's sites in the structure's order.", "Spin–orbit coupling is left out, which can move the gradients at and beside Pt. In our tests it moved some heavy elements' by next to nothing, and Bi's in Bi₂Se₃ by over half.", "The gradients are those of the magnetic state, whose order, uneven filling of the orbitals or slight distortion can give a site a gradient or an asymmetry that the structure's symmetry forbids. Where it makes a site's atoms differ, the largest is given. An NQR line leaves out the hyperfine field of that order, which would split it.", "The remaining notes are on the crystal's structure and ground state.", "r²SCAN can give a metal moments that are too large, or that the real one lacks, and can choose the wrong order."], "caution": "Some of these results are doubtful; see the notes after them.", "values": {"sites": {"Ca": {"Vzz_1e21_V_per_m2": 2.53, "asymmetry": 0.0, "isotope": "43Ca", "quadrupole_coupling_size_MHz": 2.5, "highest_NQR_line_MHz": 0.535}, "La": {"Vzz_1e21_V_per_m2": 0.38, "asymmetry": 0.0, "isotope": "139La", "quadrupole_coupling_size_MHz": 1.88, "highest_NQR_line_MHz": 0.404}, "Ni": {"Vzz_1e21_V_per_m2": 1.85, "asymmetry": 0.0, "isotope": "61Ni", "quadrupole_coupling_size_MHz": 7.25, "highest_NQR_line_MHz": 3.62}, "Pt1": {"Vzz_1e21_V_per_m2": -29.9, "asymmetry": 0.0, "Vzz_axis": "along c"}, "Pt2": {"Vzz_1e21_V_per_m2": -25.1, "asymmetry": 0.29, "Vzz_axis": "at 45° to its shortest bond (to Ni)"}}}, "structure": {"cell": {"a": 5.43, "c": 25.778}, "sites": [["Ca", "3a", 0, 0, 0], ["La", "6c", 0, 0, 0.1372], ["Ni", "6c", 0, 0, 0.3327], ["Pt", "3b", 0, 0, 0.5], ["Pt", "18h", 0.1657, 0.8343, 0.2556]], "relaxed_in": "r²SCAN", "starting_structure": "a calculated one from the Open Quantum Materials Database"}, "ground_state": {"method": "r²SCAN", "program": "our DFT code", "energy_above_hull_meV_per_atom": 47, "magnetic_order": "antiferromagnetic", "kind_of_order_is_decided_in_this_method": false}, "notes_on_the_results": {"notes": ["By Löwdin's projections in our DFT code, Pt1's d orbitals hold 9.01 electrons, and dxy + dx²−y² − (dxz + dyz)/2 − dz² is +0.10, with z along the axis of Vzz; Pt2's d orbitals hold 8.99 electrons, and dxy + dx²−y² − (dxz + dyz)/2 − dz² is +0.11, with z along the axis of Vzz. These counts move charge from anions to cations, so they compare only between sites with like neighbours, and to about 0.03 electron. A positive imbalance makes Vzz more positive, but uneven p orbitals, which aren't counted, often outweigh it.", "The gradient at Pt1 and Pt2 is what is left of large parts that cancel.", "The gradient at Ni is less sure than the known error says. In our repeats of gradients over 0.3 × 10²¹ V/m² that passed our other checks, our DFT code's and VASP's sizes differed by over a quarter at 17 of 48 sites of Ni, against 4% of the sites of most other elements.", "At Ca, La and Ni, a coarser mesh of k-points may change the gradient by up to a quarter, or by 0.04 × 10²¹ V/m² where it is small.", "We haven't compared a gradient at Pt1 and Pt2 with measurement, so the known error doesn't cover it.", "The remaining notes are on the crystal's structure and ground state.", "The magnetic order is undecided, since the lowest states are too close to rank with confidence."]}, "run_times": {"this_property": ["Our DFT code, r²SCAN single point with electric field gradients (24 atoms, 432 k-points, spin-polarised): 3.0 min on 16 vCPUs (Intel Xeon).", "Our DFT code, r²SCAN single point with electric field gradients on a coarser k-mesh as a check (24 atoms, 256 k-points, spin-polarised): 82 s on 16 vCPUs (Intel Xeon).", "Our DFT code, r²SCAN single point (24 atoms, 256 k-points, spin-polarised): 51 s on 16 vCPUs (AMD EPYC).", "Together these used 83 vCPU-minutes."]}}